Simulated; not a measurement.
{"what": "Decomposition of Si2H6 in the gas", "formula": "Si2H6", "about": "The first step by which one uncharged molecule falls into two, in the gas, which competes with atomic layer deposition. Routes of several steps, chains of radicals, reactions between molecules and those on surfaces weren't searched, and any of them can be far faster. The molecule is a precursor, a co-reactant or a possible by-product of a cycle that deposits a conductor, and may never have been made. Formulas show which atoms are joined, and no multiple bonds.", "method": {"program": "The DFT code, in Gaussian basis sets, with all electrons and scalar relativity (X2C), but for the values that are marked as in plane waves.", "search": "The learned potential OrbMol-v2 searched each species' shapes, conformers and spins. It also ranked the breaking of every bond outside a ring, and the usual eliminations, in which an atom or group moves through a ring of up to six to another that then leaves. It sought the saddles of up to six with low products. DFT followed the loss of each ligand from a metal, and what the potential found likeliest of the rest. Retro-ene steps, those that break two bonds of a ring, and most within one alkyl group weren't searched.", "structures": "The lowest few forms of each low spin, and the saddles, were relaxed in PBE0-D3(BJ), which also gave the harmonic vibrations. That used x2c-TZVPPall on C and H, and the energies' basis on other atoms.", "energies": "Single points on those structures, each with a search for lower electronic states, in x2c-TZVPPall (quadruple zeta from K on) with added diffuse functions, and with no counterpoise correction. Open shells are unrestricted, and so is a singlet where that lowers it. Each species has the spin that is lowest in ωB97M-V, which is the main method, and a saddle has the molecule's. ωB97M(2) is a double hybrid, which can fail badly for a partly filled d shell.", "CCSD(T)": "On restricted Hartree–Fock orbitals, in x2c-TZVPPall, plus MP2's change on going to x2c-QZVPPall with added diffuse functions. Hf to Hg instead have cc-pwCVTZ-PP and cc-pwCVQZ-PP, with core potentials. The valence is correlated, with any shells just under it. It isn't extrapolated to a complete basis.", "plane_waves": "Four functionals that are used on metals' surfaces are shown for comparison, and enter no rate. They are PAW single points on the same structures and spins, with 10 Å or more between periodic images, and cutoffs centred on 510 or 570 eV. RPBE has no dispersion, and optB88-vdW is close kin to rev-vdW-DF2, so their agreement shows little.", "thermal_terms": "An ideal gas of rigid rotors with unscaled harmonic vibrations, in one conformer. The entropy of modes under about 100 cm⁻¹ is damped by Grimme's formula. All the methods share these terms, and the spin–orbit shift.", "charges_and_bond_orders": "Intrinsic charges come from the DFT code's own form of intrinsic atomic orbitals, and bond orders are Wiberg–Mayer indices in similar orbitals.", "rates": "A channel with a saddle has transition-state theory's rate, with no tunnelling. One without is a rough ceiling, as no path was calculated: the equilibrium constant, times the rate at which its products would rejoin at every collision of hard spheres 5 Å across. That ceiling and kT/h cap every channel. A barrier to rejoining, a change of spin or the need to line up can make the real rate lower by powers of ten. Each is then slowed to 100 Pa of N2 by Lindemann and Hinshelwood's formula, with strong collisions and harmonic states. They're forward rates alone, and an error of 10 kJ/mol changes one 8-fold at 300 °C. The shared entropies' error can be tenfold too, and isn't in the spread."}, "check_against_measurements": "A check on 9 measured activation energies (of β-hydride elimination from alkyls of B, Al and Ga, and of the decay of SiH4, Si2H6 and GeH4) missed its marks, as only 5 gave a saddle in PBE0. With ωB97M-V added for such saddles, 9 of the same cases give one, and ωB97M-V is off by a mean of 10 kJ/mol (6.3%), and most on Si2H6, whose saddle lies under its products. Its changes between like molecules are 83% off, and too few are clear for a verdict. On 36 measured main-group bond enthalpies (nearly all to H, halogens or alkyls, and none of them to Ga or In), ωB97M-V is off by a mean of 10 kJ/mol (3.1%), and passes the marks that were set beforehand. Against 5 measured rates of silanes' and aluminium alkyls' eliminations at high pressure, the rates were off by a mean factor of 18.1 in ωB97M-V, 19.8 in PBE0-D3(BJ) and 86.0 in r²SCAN-D4. As free-energy barriers, in ωB97M-V, 8 differences between them of over 0.2 eV (0.68 on average) were 29% off, and 100% had the right sign. So ωB97M-V missed our pass mark (tenfold, with differences under 50% off and 85% right in sign). No transition metal's rate was checked, nor the slowing at low pressure.", "searched": {"starts_of_the_molecule": 16, "channels_ranked_by_the_learned_potential": 5, "saddles_sought": 3, "saddles_that_it_found": 3}, "doubts": ["Some of these results are doubtful; see the notes after them."], "channels": [{"reaction": "Si2H6 → SiH4 + SiH2", "how": "H and Si join and leave the same Si", "products_less_the_molecule": {"enthalpy_at_298_K_kJ_per_mol": {"ωB97M-V": 217.2, "PBE0-D3(BJ)": 246.4, "r²SCAN-D4": 248.5, "ωB97M(2)": 221.3, "CCSD(T)": 221.7}, "agreement": "They agree on its sign, and span 31 kJ/mol, or 14% of ωB97M-V's.", "the_same_in_plane_waves": {"rev-vdW-DF2": 223.6, "r²SCAN+rVV10": 248.4, "optB88-vdW": 221.3, "RPBE": 217.3}, "PBE0-D3(BJ)_entropy_at_298_K_and_1_bar_J_per_mol_K": 138}, "saddle": {"notes": "It's the lowest of 16 tries with the learned potential, refined in ωB97M-V. It was followed downhill to both sides in ωB97M-V. PBE0-D3(BJ) gave no saddle, so for this barrier the molecule's structure and vibrations are ωB97M-V's too. In ωB97M-V's enthalpy it lies below the separate products.", "over_the_molecule": {"enthalpy_at_298_K_kJ_per_mol": {"ωB97M-V": 174.4, "PBE0-D3(BJ)": 172.1, "r²SCAN-D4": 170.3, "ωB97M(2)": 181.2, "CCSD(T)": 181.6}, "agreement": "They agree on its sign, and span 11 kJ/mol, or 6% of ωB97M-V's.", "the_same_in_plane_waves": {"rev-vdW-DF2": 161.3, "r²SCAN+rVV10": 169.2, "optB88-vdW": 165.2, "RPBE": 161.7}, "ωB97M-V_entropy_at_298_K_and_1_bar_J_per_mol_K": 13}, "in_ωB97M-V": {"imaginary_wavenumber_cm⁻¹": 321, "breaking": [{"bond": "Si–H", "length_Å": 1.654, "PBE0_order": 0.61}, {"bond": "Si–Si", "length_Å": 2.414, "PBE0_order": 0.66}], "forming": [{"bond": "Si–H", "length_Å": 1.708, "PBE0_order": 0.38}], "atoms_Å": "Si 0.000 0.000 0.000; H -0.528 -0.163 -1.364; H 0.025 -1.235 0.798; H 1.401 0.463 -0.132; Si -1.865 1.122 1.046; H -0.262 1.470 0.830; H -1.551 1.406 2.475; H -2.057 2.473 0.447"}}, "ceiling_on_the_forward_rate_at_300_°C": {"log10_per_s_in_100_Pa_of_N2": {"ωB97M-V": -3.8, "PBE0-D3(BJ)": -5.9, "r²SCAN-D4": -6.1, "ωB97M(2)": -4.1, "CCSD(T)": -4.1}, "in_ωB97M-V": {"at_high_pressure": {"log10_per_s": -2.6, "Arrhenius_energy_kJ_per_mol": 213, "log10_of_the_prefactor_per_s": 16.8}, "log10_of_the_share_of_10_Pa_of_this_reactant_that_this_step_alone_would_split_at_equilibrium": -4.3}}}, {"reaction": "Si2H6 → SiH3SiH + H2", "how": "H and H join and leave the same Si", "products_less_the_molecule": {"enthalpy_at_298_K_kJ_per_mol": {"ωB97M-V": 231.3, "PBE0-D3(BJ)": 245.8, "r²SCAN-D4": 247.1, "ωB97M(2)": 236.8, "CCSD(T)": 232.9}, "agreement": "They agree on its sign, and span 16 kJ/mol, or 7% of ωB97M-V's.", "the_same_in_plane_waves": {"rev-vdW-DF2": 222.9, "r²SCAN+rVV10": 247.1, "optB88-vdW": 222.9, "RPBE": 216.6}, "PBE0-D3(BJ)_entropy_at_298_K_and_1_bar_J_per_mol_K": 142}, "saddle": {"notes": "It's the lowest of 16 tries with the learned potential, refined in PBE0-D3(BJ). It was followed downhill to both sides in PBE0-D3(BJ). In ωB97M-V's enthalpy it lies below the separate products.", "over_the_molecule": {"enthalpy_at_298_K_kJ_per_mol": {"ωB97M-V": 208.9, "PBE0-D3(BJ)": 201.0, "r²SCAN-D4": 198.3, "ωB97M(2)": 217.2, "CCSD(T)": 215.9}, "agreement": "They agree on its sign, and span 19 kJ/mol, or 9% of ωB97M-V's.", "the_same_in_plane_waves": {"rev-vdW-DF2": 189.0, "r²SCAN+rVV10": 197.7, "optB88-vdW": 196.0, "RPBE": 188.8}, "PBE0-D3(BJ)_entropy_at_298_K_and_1_bar_J_per_mol_K": 21}, "in_PBE0-D3(BJ)": {"imaginary_wavenumber_cm⁻¹": 949, "breaking": [{"bond": "Si–H", "length_Å": 1.635, "PBE0_order": 0.69}, {"bond": "Si–H", "length_Å": 1.549, "PBE0_order": 0.69}], "forming": [{"bond": "H–H", "length_Å": 1.111, "PBE0_order": 0.24}], "atoms_Å": "Si 0.000 0.000 0.000; H 0.560 0.531 -1.342; H 1.259 -0.539 0.608; H 1.000 1.172 -0.549; Si -0.529 1.993 1.118; H 0.582 2.629 1.874; H -1.621 1.719 2.090; H -1.042 2.948 0.100"}}, "forward_rate_at_300_°C": {"log10_per_s_in_100_Pa_of_N2": {"ωB97M-V": -5.0, "PBE0-D3(BJ)": -5.6, "r²SCAN-D4": -5.7, "ωB97M(2)": -5.7, "CCSD(T)": -5.6}, "in_ωB97M-V": {"at_high_pressure": {"log10_per_s": -4.9, "Arrhenius_energy_kJ_per_mol": 213, "log10_of_the_prefactor_per_s": 14.5}, "log10_of_the_share_of_10_Pa_of_this_reactant_that_this_step_alone_would_split_at_equilibrium": -4.8}}}, {"reaction": "Si2H6 → 2 SiH3", "how": "a covalent bond breaks", "products_less_the_molecule": {"enthalpy_at_298_K_kJ_per_mol": {"ωB97M-V": 323.8, "PBE0-D3(BJ)": 311.1, "r²SCAN-D4": 297.3, "ωB97M(2)": 321.1, "CCSD(T)": 317.1}, "agreement": "They agree on its sign, and span 27 kJ/mol, or 8% of ωB97M-V's.", "the_same_in_plane_waves": {"rev-vdW-DF2": 301.1, "r²SCAN+rVV10": 296.8, "optB88-vdW": 300.2, "RPBE": 284.2}, "PBE0-D3(BJ)_entropy_at_298_K_and_1_bar_J_per_mol_K": 160}, "ceiling_on_the_forward_rate_at_300_°C": {"log10_per_s_in_100_Pa_of_N2": {"ωB97M-V": -11.8, "PBE0-D3(BJ)": -10.7, "r²SCAN-D4": -9.6, "ωB97M(2)": -11.5, "CCSD(T)": -11.2}, "in_ωB97M-V": {"at_high_pressure": {"log10_per_s": -11.5, "Arrhenius_energy_kJ_per_mol": 320, "log10_of_the_prefactor_per_s": 17.7}, "log10_of_the_share_of_10_Pa_of_this_reactant_that_this_step_alone_would_split_at_equilibrium": -8.9}}}, {"reaction": "Si2H6 → SiH3SiH2 + H", "how": "a covalent bond breaks", "products_less_the_molecule": {"enthalpy_at_298_K_kJ_per_mol": {"ωB97M-V": 374.2, "PBE0-D3(BJ)": 353.7, "r²SCAN-D4": 354.0, "ωB97M(2)": 374.3, "CCSD(T)": 371.6}, "agreement": "They agree on its sign, and span 21 kJ/mol, or 6% of ωB97M-V's.", "the_same_in_plane_waves": {"rev-vdW-DF2": 365.1, "r²SCAN+rVV10": 353.7, "optB88-vdW": 364.7, "RPBE": 343.0}, "PBE0-D3(BJ)_entropy_at_298_K_and_1_bar_J_per_mol_K": 133}, "ceiling_on_the_forward_rate_at_300_°C": {"log10_per_s_in_100_Pa_of_N2": {"ωB97M-V": -16.5, "PBE0-D3(BJ)": -14.7, "r²SCAN-D4": -14.7, "ωB97M(2)": -16.5, "CCSD(T)": -16.3}, "in_ωB97M-V": {"at_high_pressure": {"log10_per_s": -16.5, "Arrhenius_energy_kJ_per_mol": 375, "log10_of_the_prefactor_per_s": 17.7}, "log10_of_the_share_of_10_Pa_of_this_reactant_that_this_step_alone_would_split_at_equilibrium": -11.5}}}], "these_channels_together": {"conditions": "10 Pa of the vapour in 100 Pa of N2. In ωB97M-V at 300 °C the fastest is Si2H6 → SiH4 + SiH2, which has only a ceiling. It's for single molecules, with no oligomer counted.", "fastest_of_them_at_300_°C": {"ωB97M-V": "Si2H6 → SiH4 + SiH2", "PBE0-D3(BJ)": "Si2H6 → SiH3SiH + H2", "r²SCAN-D4": "Si2H6 → SiH3SiH + H2", "ωB97M(2)": "Si2H6 → SiH4 + SiH2", "CCSD(T)": "Si2H6 → SiH4 + SiH2"}, "log10_of_the_ceiling_on_the_forward_rate_per_s": {"100 °C": {"ωB97M-V": -13.7, "PBE0-D3(BJ)": -16.7, "r²SCAN-D4": -16.9, "ωB97M(2)": -14.2, "CCSD(T)": -14.2}, "200 °C": {"ωB97M-V": -7.6, "PBE0-D3(BJ)": -9.8, "r²SCAN-D4": -9.9, "ωB97M(2)": -8.0, "CCSD(T)": -8.0}, "300 °C": {"ωB97M-V": -3.8, "PBE0-D3(BJ)": -5.4, "r²SCAN-D4": -5.5, "ωB97M(2)": -4.1, "CCSD(T)": -4.1}, "400 °C": {"ωB97M-V": -1.2, "PBE0-D3(BJ)": -2.5, "r²SCAN-D4": -2.6, "ωB97M(2)": -1.5, "CCSD(T)": -1.5}}, "spread_across_methods_in_powers_of_ten": {"100 °C": 3.2, "200 °C": 2.3, "300 °C": 1.7, "400 °C": 1.4}, "°C_at_which_the_ceiling_on_the_forward_rate_reaches_0.01_per_s": {"ωB97M-V": 365, "PBE0-D3(BJ)": 420, "r²SCAN-D4": 425, "ωB97M(2)": 375, "CCSD(T)": 380}, "°C_at_which_Si2H6 → SiH4 + SiH2_alone_would_split_1%_of_10_Pa_of_its_reactant_at_equilibrium": {"ωB97M-V": 475, "PBE0-D3(BJ)": 580, "r²SCAN-D4": 585, "ωB97M(2)": 490, "CCSD(T)": 490}}, "species": [{"species": "Si2H6", "spin_in_ωB97M-V": "singlet", "in_PBE0-D3(BJ)": {"bond_lengths_Å": {"Si–H": [1.49], "Si–Si": [2.34]}, "dipole_moment_D": 0.0, "highest_filled_level_eV": -8.38, "orbital_gap_eV": 8.18, "zero_point_energy_kJ_per_mol": 127.6, "entropy_at_298_K_J_per_mol_K": 274, "atoms_Å": "Si 0.000 0.000 0.000; H -0.915 -0.518 -1.051; H 0.473 -1.143 0.824; H 1.175 0.627 -0.661; Si -1.107 1.563 1.340; H -0.192 2.082 2.391; H -2.282 0.936 2.001; H -1.580 2.706 0.515"}}, {"species": "SiH3", "spin_in_ωB97M-V": "doublet", "in_PBE0-D3(BJ)": {"bond_lengths_Å": {"Si–H": [1.49]}, "atoms_Å": "Si 0.000 0.000 0.000; H 0.449 -0.590 1.287; H 0.640 -0.681 -1.155; H 0.249 1.464 -0.035"}}, {"species": "H", "spin_in_ωB97M-V": "doublet"}, {"species": "SiH3SiH2", "spin_in_ωB97M-V": "doublet", "in_PBE0-D3(BJ)": {"bond_lengths_Å": {"Si–H": [1.49], "Si–Si": [2.32]}, "atoms_Å": "Si 0.000 0.000 0.000; H 1.198 0.573 0.671; H -0.711 -0.917 0.932; Si -1.367 1.570 -1.033; H -1.980 2.523 -0.066; H -2.458 0.862 -1.753; H -0.562 2.344 -2.013"}}, {"species": "SiH2", "spin_in_ωB97M-V": "singlet", "in_PBE0-D3(BJ)": {"bond_lengths_Å": {"Si–H": [1.52]}, "atoms_Å": "Si 0.000 0.000 0.000; H 1.512 0.040 -0.197; H -0.111 -1.256 -0.858"}}, {"species": "SiH4", "spin_in_ωB97M-V": "singlet", "in_PBE0-D3(BJ)": {"bond_lengths_Å": {"Si–H": [1.48]}, "atoms_Å": "Si 0.000 0.000 0.000; H 0.580 -1.203 -0.647; H -1.401 0.180 -0.455; H 0.023 -0.172 1.474; H 0.798 1.194 -0.371"}}, {"species": "H2", "spin_in_ωB97M-V": "singlet", "in_PBE0-D3(BJ)": {"bond_lengths_Å": {"H–H": [0.74]}, "atoms_Å": "H 0.000 0.000 0.000; H -0.017 0.678 -0.309"}}, {"species": "SiH3SiH", "spin_in_ωB97M-V": "singlet", "in_PBE0-D3(BJ)": {"bond_lengths_Å": {"Si–H": [1.49, 1.53], "Si–Si": [2.38]}, "atoms_Å": "Si 0.000 0.000 0.000; H 0.999 0.395 -1.085; Si -1.721 0.284 -1.625; H -1.459 -0.621 -2.783; H -1.687 1.690 -2.124; H -3.097 0.007 -1.132"}}], "relaxed_again_in_plane_waves": {"method": "From the same search, relaxed in rev-vdW-DF2 with the spin held, and with vibrations by finite differences. Its entropy is harmonic, at 1 bar, with softer modes raised to 50 cm⁻¹.", "species": [{"species": "Si2H6", "in_rev-vdW-DF2": {"spin": "singlet", "entropy_at_298_K_J_per_mol_K": 275, "wavenumbers_cm⁻¹_(imaginary_as_negative)": "136 353 353 417 609 609 814 885 909 909 924 924 2144 2151 2156 2156 2166 2166"}}]}, "notes_on_the_results": {"doubts": ["This molecule is one of the check's. At 327 °C and high pressure, ωB97M-V's rate for single molecules is 25 times too fast.", "The DFT code warned of SiH3SiH in r²SCAN-D4 (unstable start), so that method's value is less sure."]}, "run_times": ["search over shapes, conformers and spins, with the learned potential OrbMol-v2, 7 runs (2 to 8 atoms): 11 to 15 s each on 4 vCPUs (AMD EPYC, Intel Xeon).", "rev-vdW-DF2 relaxations and vibrations in plane waves, in the DFT code (8 atoms): 340 s on 8 vCPUs (AMD EPYC).", "single points in four functionals in plane waves, in the DFT code, 14 runs (1 to 8 atoms): 44 to 233 s each on 8 vCPUs (AMD EPYC, Intel Xeon).", "PBE0-D3(BJ) relaxations and vibrations, in the DFT code, 8 runs (1 to 8 atoms): 3 to 40 s each on 4 vCPUs (AMD EPYC).", "single points in four functionals, with PBE0's charges and bond orders, in the DFT code, 11 runs (1 to 8 atoms): 4 to 20 s each on 4 vCPUs (AMD EPYC).", "survey of the ways to fall apart, with the learned potential OrbMol-v2 (8 atoms): 19 s on 4 vCPUs (Intel Xeon).", "CCSD(T) in a triple-zeta basis, and MP2 in a quadruple-zeta one, in the DFT code, 5 runs (7 to 8 atoms): 7 to 12 s each on 8 vCPUs (AMD EPYC).", "CCSD(T) in a triple-zeta basis, and MP2 in a quadruple-zeta one, in the DFT code, 6 runs (1 to 6 atoms): 2 to 7 s each on 4 vCPUs (AMD EPYC).", "search for a saddle point, with the learned potential OrbMol-v2, 3 runs (8 atoms): 37 to 105 s each on 4 vCPUs (AMD EPYC, Intel Xeon).", "PBE0-D3(BJ) saddle search and vibrations, in the DFT code, 2 runs (8 atoms): 32 to 86 s each on 4 vCPUs (AMD EPYC).", "ωB97M-V saddle search, relaxations and vibrations, in the DFT code (8 atoms): 117 s on 4 vCPUs (AMD EPYC)."]}